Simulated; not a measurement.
{"formula": "Zr2Nb4C3P3", "space_group": "C2/c", "property": "orbital make-up of the electronic states", "method": {"name": "r²SCAN, with Löwdin's projections of the states", "program": "our DFT code", "known_error": "In our tests on 61 crystals, our DFT code and VASP agreed within 0.05 eV on a centre and 1 point on a share nine times in ten, but another choice of orbitals often changes a share by 10 to 60% of itself, and typically moves a centre by 0.1 eV, or by 0.3 for an early metal's d and 0.7 for a metal's p."}, "notes": ["Our DFT code projects the states on free atoms' orbitals, made orthogonal by Löwdin's method, and our own script averages over energy, so counts and shares are approximate.", "A shell's centre is the mean energy of the middle 80% of its filled states, over all its element's atoms, and its marks are the means around their 10% and 90% points. Its count includes its share of the bonds, so a formally empty shell has one too.", "Energies are from the Fermi level, and states are counted down to −17 eV. A shell may have gaps between its marks, so its centre is a mean and needn't be a level. Weight in a distant band can pull a mark far out, and the centre too.", "Densities of states are of both spins, and are converged to about 5%, except beside narrow peaks and in dips. Those at the Fermi level are averaged over about 0.1 eV, so beside a steep edge they take in its tail.", "The rest of the states lies in shells that aren't named, such as most elements' outer s, or in no orbital, as between the atoms. Most metals' empty p shells aren't projected on, so their neighbours' counts and shares take in part of that weight."], "values": {"filled_shells": {"Zr 4d": {"electrons_per_atom": 3.0, "centre_eV": null, "lower_mark_eV": null, "upper_mark_eV": -0.9}, "Nb 4d": {"electrons_per_atom": 4.1, "centre_eV": null, "lower_mark_eV": null, "upper_mark_eV": -0.9}, "C 2p": {"electrons_per_atom": 3.2, "centre_eV": -4.17, "lower_mark_eV": -5.7, "upper_mark_eV": -2.6}, "P 3p": {"electrons_per_atom": 3.7, "centre_eV": -3.81, "lower_mark_eV": -5.9, "upper_mark_eV": -1.6}}, "states_at_the_fermi_level_per_eV_per_atom": 0.26, "mean_states_per_eV_per_atom_in_ranges_from_the_fermi_level": {"−1.5 to 0 eV": 0.34, "−0.3 to 0 eV": 0.24, "0 to 0.3 eV": 0.29, "0 to 1.5 eV": 0.42}, "shares_at_the_fermi_level_percent": {"Nb 4d": 63, "Zr 4d": 19, "P 3p": 8, "C 2p": 6, "the rest": 4}, "states_at_the_fermi_level_per_eV_per_atom_of_its_element": {"Zr 4d": 0.29, "Nb 4d": 0.48, "C 2p": 0.06, "P 3p": 0.083}}, "structure": {"cell": {"a": 10.036, "b": 5.799, "c": 12.241, "beta": 105.84}, "sites": [["Zr", "8f", 0.0474, 0.0824, 0.8943], ["Nb", "8f", 0.1163, 0.4156, 0.0986], ["Nb", "8f", 0.2178, 0.4173, 0.4014], ["C", "4c", 0.25, 0.25, 0], ["C", "8f", 0.0843, 0.2532, 0.5], ["P", "4e", 0, 0.5713, 0.25], ["P", "8f", 0.1729, 0.0898, 0.2502]], "relaxed_in": "r²SCAN", "starting_structure": "a calculated one from the Open Quantum Materials Database"}, "ground_state": {"method": "r²SCAN", "program": "our DFT code", "energy_above_hull_meV_per_atom": 16, "magnetic_order": "none"}, "notes_on_the_results": {"notes": ["Part of Zr 4d lies far down, among the s bands, which pull its lower mark down to −9.4 eV, and can pull its centre too, which comes out at −3.65 eV, so neither is given as a value.", "Part of Nb 4d lies far down, among the s bands, which pull its lower mark down to −8.8 eV, and can pull its centre too, which comes out at −3.61 eV, so neither is given as a value.", "Within 1.5 eV of the Fermi level the density of states, per eV and atom and averaged over about 0.1 eV, is highest (0.69) at the upper end of that range. Within 1.5 eV of the Fermi level it is lowest (0.15) at −0.45 eV."]}, "run_times": {"this_property": ["Our DFT code, r²SCAN single point with density of states (24 atoms, 147 k-points, 1,014-point k-mesh for the density of states): 99 s on 16 vCPUs (AMD EPYC)."]}}